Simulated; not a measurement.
{"material": "amorphous GeO₂ on InAlAs₂", "family": "amorphous insulators on silicon, germanium and other cubic channels", "design": {"channel": "InAlAs2", "host": "Ge", "guest": "Ge", "share": 0.1, "nitrogen": 0}, "what": "one periodic stack of amorphous GeO₂ and InAlAs₂(001), with two interfaces", "formula": "Al24In24As40Ge52O116", "method": "A stack is periodic, with two abrupt interfaces on InAlAs₂(001), and has no native oxide, interlayer, hydrogen or fixed charge. Both of the channel's faces end in Al and In. The insulator has just enough extra anions to take the electrons of the faces' cut bonds. The channel is an unstrained, ordered cell of eight atoms, and not a random alloy. The insulator was melted and quenched between the faces by the learned potential PET-MAD, with every mass set to 25 u, under restraints that keep the channel whole, its back bonds free of anions, the anions apart and the film unpolarised. Then r²SCAN relaxed it for up to about eight steps at one k-point, with the channel's inner planes held, and lined up the two sides by the potentials at their atoms. The insulator's edges are medians over 6 cells of the glass alone, which PET-MAD quenched and r²SCAN relaxed. They are from PBE0 with 1/ε∞ of exact exchange, in one snapshot of PET-MAD's zero-point and 300 K vibrations. The channel's edges are HSE06's at r²SCAN's lattice, with the valence edge raised as spin–orbit coupling raises r²SCAN's. The code is our DFT code, but for the channel's lattice and spin–orbit shift and the glass's ε∞, which are VASP's.", "check_against_measurements": {"summary": "This method failed its check, against internal photoemission from one group on 12 channels and photoemission from seven groups on silicon. Between channels, a change in the insulator's conduction edge over the channel's valence edge was 0.68 eV off (root mean square), where 0.5 was allowed and predicting no change gives 0.70. A change of insulator was 0.69 eV off for electrons, against 0.64, and 0.87 for holes, against 0.92. Without silica, both were about twice as far off as predicting no change. Against internal photoemission, the conduction edges of insulators other than silica lay 0.5 eV too low on silicon, on average, and 0.5 eV too high on germanium. Barriers for holes were 0.7 eV too high on average, and Al₂O₃'s and HfO₂'s on silicon 0.9 to 2.3 eV too high. Nine of the alloy channels weren't compared, SiGe among them. The channel's gap, which the barrier for electrons subtracts, is unchecked, as are the density, the permittivity and the bonds.", "properties": {}}, "caveats": ["The potential feels no long-range field, and it sets where the ions near the interface end up, and so the interface's dipole. Melting eight pairs again in r²SCAN moved their mean barriers by up to 0.7 eV, and the standard errors leave that out.", "A stack has a gap if r²SCAN gives it over 0.3 eV at its one k-point. The others are averaged in, and the mean is unsound if they are the majority.", "By our own rule, a cell is partly crystallised if its cations' strongest Bragg peak is over half a perfect crystal's. Glassy ones have 0.15 to 0.4 of it, and some lie between.", "The hybrid's gaps of these glasses can miss those of real films by about 2 eV either way. Silica's is 9.9 eV against a measured 8.9 (Afanas'ev and Stesmans, 2000)."], "this_stack": {"electron_barrier_ev": 1.213, "hole_barrier_ev": 4.071, "r2scan_gap_at_one_k_point_ev": 0.089}, "mean_of_all_stacks": {"electron_barrier_ev": 0.67, "hole_barrier_ev": 4.614, "percent_with_a_gap": 50.0}, "partly_crystallised": false, "strongest_bragg_peak_of_the_cations": 0.19, "mean_atom_of_the_channel_faces": {"bonds_to_insulator_anions": 2.062, "bonds_to_insulator_cations": 0.125, "bonds_along_the_face": 0.0, "share_with_under_four_bonds": 0.0}, "largest_force_left_ev_angstrom": 0.106, "quench_ps": 13.8, "structure_from_learned_potential": {"lattice_angstrom": [[11.771, 0.0, 0.0], [0.0, 11.771, 0.0], [0.0, 0.0, 36.551]], "sites_fractional": [["Al", 0.9822, 0.9807, 0.404], ["In", 0.2853, 0.2893, 0.4001], ["Al", 0.9871, 0.4964, 0.4051], ["In", 0.2656, 0.7634, 0.3904], ["Al", 0.4614, 0.9946, 0.3976], ["In", 0.7738, 0.2932, 0.4027], ["Al", 0.4875, 0.4982, 0.4171], ["In", 0.7639, 0.7815, 0.4114], ["As", 0.1118, 0.3779, 0.3634], ["As", 0.3884, 0.1418, 0.357], ["As", 0.1017, 0.8738, 0.3593], ["As", 0.3924, 0.6203, 0.358], ["As", 0.6095, 0.3871, 0.3648], ["As", 0.8888, 0.1286, 0.3655], ["As", 0.6076, 0.874, 0.3653], ["As", 0.8813, 0.6399, 0.3662], ["Al", 0.0033, 0.249, 0.3237], ["In", 0.2493, 0.005, 0.3219], ["Al", 0.9935, 0.7459, 0.3211], ["In", 0.2461, 0.4991, 0.3223], ["Al", 0.5121, 0.2609, 0.3213], ["In", 0.7485, 0.0027, 0.3251], ["Al", 0.5033, 0.7505, 0.3216], ["In", 0.7496, 0.5056, 0.325], ["As", 0.1142, 0.125, 0.2818], ["As", 0.3858, 0.375, 0.2818], ["As", 0.1142, 0.625, 0.2818], ["As", 0.3858, 0.875, 0.2818], ["As", 0.6142, 0.125, 0.2818], ["As", 0.8858, 0.375, 0.2818], ["As", 0.6142, 0.625, 0.2818], ["As", 0.8858, 0.875, 0.2818], ["Al", 0.0, 0.0, 0.2415], ["In", 0.25, 0.25, 0.2415], ["Al", 0.0, 0.5, 0.2415], ["In", 0.25, 0.75, 0.2415], ["Al", 0.5, 0.0, 0.2415], ["In", 0.75, 0.25, 0.2415], ["Al", 0.5, 0.5, 0.2415], ["In", 0.75, 0.75, 0.2415], ["As", 0.1142, 0.375, 0.2013], ["As", 0.3858, 0.125, 0.2013], ["As", 0.1142, 0.875, 0.2013], ["As", 0.3858, 0.625, 0.2013], ["As", 0.6142, 0.375, 0.2013], ["As", 0.8858, 0.125, 0.2013], ["As", 0.6142, 0.875, 0.2013], ["As", 0.8858, 0.625, 0.2013], ["Al", 0.0, 0.25, 0.161], ["In", 0.25, 0.0, 0.161], ["Al", 0.0, 0.75, 0.161], ["In", 0.25, 0.5, 0.161], ["Al", 0.5, 0.25, 0.161], ["In", 0.75, 0.0, 0.161], ["Al", 0.5, 0.75, 0.161], ["In", 0.75, 0.5, 0.161], ["As", 0.1142, 0.125, 0.1208], ["As", 0.3858, 0.375, 0.1208], ["As", 0.1142, 0.625, 0.1208], ["As", 0.3858, 0.875, 0.1208], ["As", 0.6142, 0.125, 0.1208], ["As", 0.8858, 0.375, 0.1208], ["As", 0.6142, 0.625, 0.1208], ["As", 0.8858, 0.875, 0.1208], ["Al", 0.0006, 0.0011, 0.0812], ["In", 0.252, 0.2555, 0.079], ["Al", 0.0024, 0.5005, 0.0821], ["In", 0.252, 0.7464, 0.0785], ["Al", 0.5001, 0.007, 0.0809], ["In", 0.7596, 0.2394, 0.0798], ["Al", 0.4982, 0.5017, 0.0776], ["In", 0.7477, 0.7472, 0.0806], ["As", 0.1133, 0.3822, 0.0414], ["As", 0.4117, 0.1499, 0.0393], ["As", 0.1102, 0.878, 0.0411], ["As", 0.3817, 0.625, 0.0336], ["As", 0.632, 0.3778, 0.0436], ["As", 0.9003, 0.1227, 0.0378], ["As", 0.6115, 0.8789, 0.0423], ["As", 0.8983, 0.6333, 0.045], ["Al", 0.9952, 0.2783, 0.9956], ["In", 0.2579, 0.0183, 0.0157], ["Al", 0.999, 0.7471, 0.9973], ["In", 0.2034, 0.5305, 0.996], ["Al", 0.5695, 0.2631, 0.9919], ["In", 0.7839, 0.9627, 0.0058], ["Al", 0.4736, 0.79, 0.9991], ["In", 0.7924, 0.4834, 0.0059], ["O", 0.2629, 0.3472, 0.6477], ["O", 0.8947, 0.9054, 0.436], ["O", 0.5078, 0.6625, 0.5095], ["Ge", 0.5382, 0.4338, 0.9264], ["O", 0.9333, 0.8402, 0.7269], ["O", 0.8202, 0.4044, 0.8477], ["Ge", 0.5971, 0.1403, 0.4599], ["Ge", 0.972, 0.9099, 0.482], ["O", 0.742, 0.7479, 0.9171], ["O", 0.2233, 0.5168, 0.6963], ["O", 0.87, 0.9372, 0.8893], ["O", 0.1701, 0.8437, 0.8689], ["O", 0.6285, 0.0886, 0.5041], ["O", 0.3211, 0.94, 0.4106], ["O", 0.7067, 0.9053, 0.5714], ["O", 0.6296, 0.0423, 0.8164], ["O", 0.6599, 0.1659, 0.9719], ["Ge", 0.2337, 0.8828, 0.787], ["O", 0.5515, 0.579, 0.921], ["Ge", 0.1143, 0.6661, 0.4681], ["O", 0.4519, 0.3959, 0.599], ["O", 0.7389, 0.4281, 0.7396], ["O", 0.5174, 0.1936, 0.5612], ["O", 0.3889, 0.5352, 0.8142], ["Ge", 0.6977, 0.8447, 0.6816], ["Ge", 0.3922, 0.0253, 0.7439], ["Ge", 0.2445, 0.3697, 0.6947], ["Ge", 0.6205, 0.9577, 0.6073], ["Ge", 0.3825, 0.293, 0.6256], ["Ge", 0.1113, 0.7672, 0.9061], ["Ge", 0.7717, 0.3816, 0.6384], ["Ge", 0.5893, 0.4532, 0.6049], ["Ge", 0.0695, 0.1712, 0.8221], ["Ge", 0.6574, 0.3151, 0.757], ["O", 0.6691, 0.3723, 0.9119], ["O", 0.2545, 0.9737, 0.75], ["Ge", 0.4681, 0.5592, 0.5409], ["O", 0.9698, 0.7532, 0.9148], ["O", 0.8535, 0.9425, 0.51], ["O", 0.0875, 0.8705, 0.7877], ["Ge", 0.037, 0.7769, 0.7541], ["Ge", 0.8771, 0.9803, 0.7303], ["O", 0.2656, 0.2167, 0.9058], ["O", 0.3406, 0.602, 0.5618], ["O", 0.4916, 0.247, 0.4667], ["Ge", 0.3307, 0.8265, 0.4793], ["O", 0.4392, 0.1033, 0.8558], ["O", 0.0984, 0.2196, 0.9682], ["O", 0.0875, 0.6476, 0.9806], ["O", 0.5357, 0.3712, 0.778], ["O", 0.4313, 0.4016, 0.8949], ["O", 0.408, 0.0961, 0.7032], ["O", 0.3754, 0.9185, 0.903], ["O", 0.4396, 0.435, 0.5167], ["Ge", 0.2303, 0.0294, 0.4397], ["O", 0.0844, 0.9918, 0.4392], ["Ge", 0.3107, 0.3332, 0.8805], ["O", 0.3723, 0.3358, 0.7175], ["Ge", 0.2001, 0.9553, 0.5369], ["O", 0.1668, 0.5961, 0.5066], ["Ge", 0.154, 0.1512, 0.9308], ["O", 0.7531, 0.9664, 0.95], ["O", 0.3131, 0.0487, 0.5414], ["O", 0.6129, 0.0811, 0.9014], ["O", 0.1419, 0.2714, 0.7101], ["O", 0.0245, 0.4637, 0.8161], ["O", 0.2029, 0.4486, 0.946], ["O", 0.7309, 0.4101, 0.5922], ["O", 0.0068, 0.0485, 0.8377], ["O", 0.5849, 0.4666, 0.4529], ["Ge", 0.5894, 0.1163, 0.8562], ["O", 0.0728, 0.9781, 0.5135], ["O", 0.2748, 0.9637, 0.4808], ["Ge", 0.7641, 0.0985, 0.8039], ["Ge", 0.9662, 0.4036, 0.8549], ["Ge", 0.139, 0.4997, 0.907], ["Ge", 0.3166, 0.8615, 0.8629], ["O", 0.0594, 0.0712, 0.9064], ["O", 0.8992, 0.0368, 0.59], ["O", 0.9764, 0.6649, 0.778], ["O", 0.8966, 0.2628, 0.7164], ["O", 0.601, 0.2322, 0.7218], ["Ge", 0.4087, 0.6811, 0.8102], ["O", 0.6514, 0.3354, 0.5155], ["O", 0.2422, 0.1712, 0.4397], ["O", 0.3644, 0.4235, 0.4208], ["O", 0.6114, 0.261, 0.8458], ["O", 0.841, 0.2482, 0.6335], ["Ge", 0.4137, 0.0941, 0.5735], ["O", 0.8867, 0.3619, 0.9828], ["O", 0.1769, 0.6386, 0.8973], ["O", 0.2682, 0.8059, 0.525], ["O", 0.3103, 0.9478, 0.823], ["Ge", 0.2218, 0.6663, 0.5449], ["O", 0.0736, 0.5808, 0.4331], ["Ge", 0.6424, 0.2005, 0.535], ["O", 0.1908, 0.5449, 0.7684], ["O", 0.4059, 0.7462, 0.8532], ["O", 0.1473, 0.7355, 0.724], ["O", 0.8596, 0.4514, 0.6701], ["O", 0.4799, 0.9078, 0.7466], ["O", 0.018, 0.7673, 0.483], ["O", 0.751, 0.2308, 0.7817], ["Ge", 0.6876, 0.3757, 0.8644], ["O", 0.8961, 0.8368, 0.977], ["O", 0.7552, 0.9692, 0.7029], ["O", 0.5279, 0.0376, 0.4358], ["O", 0.5014, 0.3647, 0.9663], ["O", 0.0309, 0.8093, 0.6397], ["O", 0.49, 0.2459, 0.6547], ["O", 0.4139, 0.1353, 0.7766], ["O", 0.5965, 0.4793, 0.8451], ["O", 0.7242, 0.1838, 0.4421], ["O", 0.1782, 0.8307, 0.9445], ["Ge", 0.0596, 0.8141, 0.5941], ["Ge", 0.5392, 0.3743, 0.4862], ["Ge", 0.7227, 0.1044, 0.9327], ["O", 0.8894, 0.4052, 0.421], ["O", 0.1597, 0.9194, 0.5816], ["Ge", 0.497, 0.7614, 0.7382], ["O", 0.329, 0.1756, 0.6025], ["O", 0.986, 0.47, 0.736], ["O", 0.694, 0.734, 0.4599], ["O", 0.2031, 0.4252, 0.8699], ["Ge", 0.4682, 0.233, 0.7013], ["O", 0.7012, 0.6031, 0.9799], ["O", 0.2408, 0.7405, 0.4507], ["Ge", 0.8507, 0.846, 0.927], ["O", 0.7701, 0.1907, 0.5579], ["O", 0.6002, 0.879, 0.6471], ["O", 0.8082, 0.1292, 0.8485], ["O", 0.2167, 0.1642, 0.8282], ["Ge", 0.6426, 0.6755, 0.944], ["O", 0.5688, 0.5703, 0.576], ["O", 0.2915, 0.744, 0.7865], ["O", 0.937, 0.815, 0.567], ["O", 0.3666, 0.8897, 0.9855], ["O", 0.2458, 0.052, 0.956], ["O", 0.6785, 0.0868, 0.622], ["Ge", 0.298, 0.9153, 0.9432], ["O", 0.9949, 0.473, 0.8962], ["Ge", 0.485, 0.4231, 0.8192], ["O", 0.3783, 0.3122, 0.8335], ["Ge", 0.946, 0.7147, 0.6696], ["Ge", 0.0434, 0.5323, 0.7753], ["O", 0.9982, 0.0622, 0.7195], ["O", 0.8497, 0.1601, 0.9161], ["O", 0.47, 0.832, 0.4682], ["Ge", 0.8673, 0.4079, 0.7162], ["O", 0.6326, 0.4349, 0.6515], ["O", 0.1268, 0.6859, 0.5797], ["Ge", 0.3598, 0.1577, 0.82], ["Ge", 0.8004, 0.1439, 0.6019], ["Ge", 0.9229, 0.0744, 0.8797], ["O", 0.4819, 0.973, 0.5904], ["O", 0.0406, 0.2213, 0.7784], ["O", 0.3837, 0.6754, 0.7211], ["Ge", 0.8488, 0.9315, 0.5586], ["O", 0.5448, 0.774, 0.9594], ["O", 0.0183, 0.2646, 0.8564], ["O", 0.6195, 0.7555, 0.7115], ["O", 0.8378, 0.0051, 0.7758], ["O", 0.8064, 0.7731, 0.66], ["Ge", 0.0256, 0.2053, 0.7308], ["Ge", 0.5531, 0.7009, 0.4654], ["O", 0.4855, 0.6456, 0.4271], ["O", 0.5266, 0.7068, 0.7823], ["Ge", 0.2447, 0.622, 0.73]]}, "structure_after_r2scan": {"lattice_angstrom": [[11.771, 0.0, 0.0], [0.0, 11.771, 0.0], [0.0, 0.0, 36.551]], "sites_fractional": [["Al", 0.9906, 0.9963, 0.4108], ["In", 0.2943, 0.2918, 0.4033], ["Al", 0.9797, 0.4892, 0.4043], ["In", 0.2531, 0.7716, 0.3896], ["Al", 0.4706, 0.9882, 0.3963], ["In", 0.7675, 0.2855, 0.4076], ["Al", 0.5242, 0.4721, 0.4197], ["In", 0.7118, 0.7313, 0.4029], ["As", 0.1142, 0.3712, 0.3663], ["As", 0.3873, 0.1389, 0.3585], ["As", 0.0891, 0.8793, 0.3601], ["As", 0.3836, 0.6241, 0.3608], ["As", 0.6141, 0.3787, 0.3631], ["As", 0.8834, 0.1255, 0.3667], ["As", 0.6025, 0.8698, 0.3602], ["As", 0.8753, 0.6302, 0.3651], ["Al", 0.0016, 0.2466, 0.3248], ["In", 0.2468, 0.0034, 0.323], ["Al", 0.99, 0.7439, 0.3215], ["In", 0.2441, 0.494, 0.3235], ["Al", 0.5062, 0.2549, 0.3209], ["In", 0.7501, 0.0017, 0.3244], ["Al", 0.4963, 0.7448, 0.3202], ["In", 0.7503, 0.5003, 0.3229], ["As", 0.1142, 0.125, 0.2818], ["As", 0.3858, 0.375, 0.2818], ["As", 0.1142, 0.625, 0.2818], ["As", 0.3858, 0.875, 0.2818], ["As", 0.6142, 0.125, 0.2818], ["As", 0.8858, 0.375, 0.2818], ["As", 0.6142, 0.625, 0.2818], ["As", 0.8858, 0.875, 0.2818], ["Al", 0.0, 0.0, 0.2415], ["In", 0.25, 0.25, 0.2415], ["Al", 0.0, 0.5, 0.2415], ["In", 0.25, 0.75, 0.2415], ["Al", 0.5, 0.0, 0.2415], ["In", 0.75, 0.25, 0.2415], ["Al", 0.5, 0.5, 0.2415], ["In", 0.75, 0.75, 0.2415], ["As", 0.1142, 0.375, 0.2013], ["As", 0.3858, 0.125, 0.2013], ["As", 0.1142, 0.875, 0.2013], ["As", 0.3858, 0.625, 0.2013], ["As", 0.6142, 0.375, 0.2013], ["As", 0.8858, 0.125, 0.2013], ["As", 0.6142, 0.875, 0.2013], ["As", 0.8858, 0.625, 0.2013], ["Al", 0.0, 0.25, 0.161], ["In", 0.25, 0.0, 0.161], ["Al", 0.0, 0.75, 0.161], ["In", 0.25, 0.5, 0.161], ["Al", 0.5, 0.25, 0.161], ["In", 0.75, 0.0, 0.161], ["Al", 0.5, 0.75, 0.161], ["In", 0.75, 0.5, 0.161], ["As", 0.1142, 0.125, 0.1208], ["As", 0.3858, 0.375, 0.1208], ["As", 0.1142, 0.625, 0.1208], ["As", 0.3858, 0.875, 0.1208], ["As", 0.6142, 0.125, 0.1208], ["As", 0.8858, 0.375, 0.1208], ["As", 0.6142, 0.625, 0.1208], ["As", 0.8858, 0.875, 0.1208], ["Al", 0.0049, 0.9962, 0.0811], ["In", 0.2572, 0.2497, 0.0793], ["Al", 0.0052, 0.4959, 0.0819], ["In", 0.2556, 0.7414, 0.079], ["Al", 0.5045, 0.0016, 0.0802], ["In", 0.7628, 0.2358, 0.0803], ["Al", 0.5026, 0.4965, 0.0778], ["In", 0.7499, 0.7443, 0.0811], ["As", 0.1133, 0.3705, 0.0417], ["As", 0.4152, 0.1438, 0.0381], ["As", 0.1118, 0.8692, 0.0407], ["As", 0.3806, 0.6136, 0.0343], ["As", 0.6336, 0.37, 0.0429], ["As", 0.9014, 0.1161, 0.0377], ["As", 0.6116, 0.869, 0.0411], ["As", 0.8961, 0.6261, 0.0445], ["Al", 0.9989, 0.2649, 0.9954], ["In", 0.2617, 0.0086, 0.0156], ["Al", 0.0022, 0.7351, 0.9974], ["In", 0.2043, 0.517, 0.9964], ["Al", 0.5675, 0.2475, 0.993], ["In", 0.7864, 0.9531, 0.0064], ["Al", 0.4735, 0.7722, 0.9996], ["In", 0.7983, 0.4711, 0.005], ["O", 0.2408, 0.2927, 0.6507], ["O", 0.9279, 0.9298, 0.4483], ["O", 0.5705, 0.6273, 0.511], ["Ge", 0.5404, 0.4072, 0.9249], ["O", 0.9308, 0.792, 0.729], ["O", 0.8236, 0.3591, 0.8473], ["Ge", 0.6089, 0.1093, 0.4619], ["Ge", 0.9574, 0.8896, 0.4929], ["O", 0.7351, 0.7272, 0.9188], ["O", 0.2202, 0.4685, 0.6972], ["O", 0.8583, 0.9118, 0.8896], ["O", 0.165, 0.811, 0.8704], ["O", 0.6331, 0.0529, 0.5059], ["O", 0.3336, 0.9329, 0.4103], ["O", 0.6887, 0.8516, 0.5787], ["O", 0.6362, 0.9887, 0.8263], ["O", 0.6629, 0.1524, 0.9735], ["Ge", 0.2365, 0.8435, 0.7879], ["O", 0.5526, 0.5511, 0.9156], ["Ge", 0.1001, 0.6571, 0.4682], ["O", 0.4239, 0.3581, 0.6], ["O", 0.7408, 0.3843, 0.75], ["O", 0.5081, 0.143, 0.5646], ["O", 0.3854, 0.4925, 0.8164], ["Ge", 0.692, 0.7884, 0.685], ["Ge", 0.4061, 0.978, 0.7454], ["Ge", 0.2317, 0.3198, 0.6978], ["Ge", 0.5989, 0.9035, 0.6136], ["Ge", 0.3618, 0.2508, 0.6269], ["Ge", 0.1051, 0.7401, 0.9089], ["Ge", 0.7336, 0.3371, 0.6457], ["Ge", 0.5616, 0.4126, 0.6073], ["Ge", 0.0679, 0.1291, 0.8229], ["Ge", 0.6489, 0.2696, 0.7588], ["O", 0.669, 0.34, 0.9108], ["O", 0.2676, 0.9269, 0.7498], ["Ge", 0.4837, 0.5411, 0.5381], ["O", 0.9627, 0.7304, 0.9159], ["O", 0.8427, 0.9105, 0.5224], ["O", 0.0899, 0.8362, 0.786], ["Ge", 0.0386, 0.7332, 0.7557], ["Ge", 0.8674, 0.9288, 0.734], ["O", 0.2498, 0.1819, 0.9001], ["O", 0.3559, 0.6032, 0.5527], ["O", 0.5046, 0.2159, 0.4698], ["Ge", 0.3123, 0.819, 0.4778], ["O", 0.4296, 0.0679, 0.8569], ["O", 0.1021, 0.201, 0.9688], ["O", 0.0839, 0.6297, 0.9802], ["O", 0.5237, 0.3213, 0.7786], ["O", 0.4389, 0.3582, 0.8928], ["O", 0.4265, 0.0502, 0.705], ["O", 0.3723, 0.8848, 0.904], ["O", 0.4502, 0.4205, 0.5127], ["Ge", 0.254, 0.0398, 0.4381], ["O", 0.116, 0.053, 0.4245], ["Ge", 0.3092, 0.3026, 0.8806], ["O", 0.3602, 0.283, 0.7194], ["Ge", 0.1834, 0.9253, 0.5427], ["O", 0.1682, 0.5761, 0.5022], ["Ge", 0.1486, 0.1245, 0.9317], ["O", 0.7488, 0.9487, 0.9511], ["O", 0.3047, 0.0064, 0.5445], ["O", 0.601, 0.0633, 0.9056], ["O", 0.1314, 0.2254, 0.7165], ["O", 0.0271, 0.4111, 0.8154], ["O", 0.2012, 0.4228, 0.9478], ["O", 0.6968, 0.3483, 0.5982], ["O", 0.0249, 0.0066, 0.844], ["O", 0.6155, 0.419, 0.454], ["Ge", 0.5788, 0.0789, 0.8595], ["O", 0.0701, 0.9649, 0.5154], ["O", 0.2694, 0.9579, 0.4784], ["Ge", 0.7614, 0.0482, 0.807], ["Ge", 0.969, 0.3606, 0.8558], ["Ge", 0.1381, 0.4707, 0.9084], ["Ge", 0.3114, 0.8237, 0.865], ["O", 0.0457, 0.0382, 0.9136], ["O", 0.8734, 0.986, 0.6037], ["O", 0.9839, 0.6239, 0.7823], ["O", 0.8881, 0.2253, 0.7173], ["O", 0.6021, 0.2211, 0.7161], ["Ge", 0.4032, 0.6388, 0.8133], ["O", 0.6476, 0.2971, 0.5242], ["O", 0.3026, 0.1731, 0.4446], ["O", 0.3879, 0.4247, 0.4202], ["O", 0.6135, 0.218, 0.845], ["O", 0.8019, 0.2021, 0.6437], ["Ge", 0.4035, 0.0468, 0.5778], ["O", 0.8932, 0.3508, 0.9813], ["O", 0.1706, 0.6114, 0.9001], ["O", 0.2468, 0.7896, 0.523], ["O", 0.3094, 0.9088, 0.8245], ["Ge", 0.2214, 0.643, 0.5411], ["O", 0.06, 0.5805, 0.4315], ["Ge", 0.6358, 0.1569, 0.5399], ["O", 0.1898, 0.496, 0.7689], ["O", 0.3997, 0.707, 0.8557], ["O", 0.1444, 0.6867, 0.7248], ["O", 0.8258, 0.412, 0.6752], ["O", 0.4909, 0.8575, 0.7455], ["O", 0.0064, 0.7464, 0.491], ["O", 0.7256, 0.1576, 0.7766], ["Ge", 0.6893, 0.3342, 0.8636], ["O", 0.8951, 0.8219, 0.9775], ["O", 0.7458, 0.9132, 0.7066], ["O", 0.5474, 0.008, 0.4349], ["O", 0.4999, 0.3457, 0.9655], ["O", 0.0363, 0.7409, 0.6433], ["O", 0.4758, 0.208, 0.6541], ["O", 0.4321, 0.0832, 0.7793], ["O", 0.6009, 0.4358, 0.8419], ["O", 0.7337, 0.1669, 0.4461], ["O", 0.1732, 0.8098, 0.9459], ["Ge", 0.054, 0.764, 0.5976], ["Ge", 0.5551, 0.341, 0.4891], ["Ge", 0.7189, 0.0869, 0.9341], ["O", 0.8829, 0.4007, 0.4224], ["O", 0.1404, 0.8821, 0.5861], ["Ge", 0.4974, 0.7087, 0.7406], ["O", 0.3139, 0.1294, 0.6048], ["O", 0.9787, 0.4366, 0.7363], ["O", 0.6965, 0.7621, 0.4583], ["O", 0.21, 0.4046, 0.8711], ["Ge", 0.4652, 0.1936, 0.7011], ["O", 0.686, 0.5664, 0.977], ["O", 0.219, 0.7396, 0.4491], ["Ge", 0.8443, 0.8248, 0.9286], ["O", 0.7561, 0.134, 0.566], ["O", 0.586, 0.8192, 0.6525], ["O", 0.83, 0.1041, 0.8447], ["O", 0.2128, 0.1229, 0.8107], ["Ge", 0.633, 0.649, 0.9426], ["O", 0.5589, 0.5323, 0.5791], ["O", 0.2876, 0.7017, 0.7887], ["O", 0.9236, 0.7687, 0.5749], ["O", 0.3653, 0.8719, 0.9866], ["O", 0.2484, 0.0314, 0.9552], ["O", 0.6481, 0.0351, 0.6289], ["Ge", 0.2953, 0.8913, 0.9444], ["O", 0.9966, 0.4363, 0.8958], ["Ge", 0.4812, 0.3797, 0.8202], ["O", 0.3702, 0.2715, 0.8334], ["Ge", 0.9382, 0.6617, 0.6731], ["Ge", 0.0424, 0.4886, 0.7764], ["O", 0.9803, 0.0187, 0.721], ["O", 0.8418, 0.1389, 0.9136], ["O", 0.4506, 0.7853, 0.4722], ["Ge", 0.8568, 0.3691, 0.7204], ["O", 0.6002, 0.4108, 0.6547], ["O", 0.1297, 0.6485, 0.5774], ["Ge", 0.3561, 0.1169, 0.8189], ["Ge", 0.7726, 0.0958, 0.6117], ["Ge", 0.9234, 0.0434, 0.8813], ["O", 0.4617, 0.9213, 0.5955], ["O", 0.0043, 0.1713, 0.7818], ["O", 0.3817, 0.6264, 0.7233], ["Ge", 0.8319, 0.8847, 0.5698], ["O", 0.5296, 0.7413, 0.9583], ["O", 0.0335, 0.2265, 0.8585], ["O", 0.6212, 0.6925, 0.7146], ["O", 0.8295, 0.9465, 0.7798], ["O", 0.8044, 0.7288, 0.6611], ["Ge", 0.0094, 0.1601, 0.7341], ["Ge", 0.5714, 0.6933, 0.4685], ["O", 0.5534, 0.6205, 0.4258], ["O", 0.5222, 0.6608, 0.7855], ["Ge", 0.2425, 0.5738, 0.7308]]}, "definitions": "The barrier for holes is the channel's valence edge less the insulator's, and that for electrons is the insulator's conduction edge less the channel's. By our own rule, the glass's valence edge passes over one filled level for every 20 anions, which in oxides usually puts it 0.2 to 0.7 eV under the highest, and with nitrogen can put it further. Its conduction edge passes over up to as many empty levels that are spread over fewer than ten atoms.", "run_times": ["r²SCAN and HSE06 on the channel's crystal in our DFT code (8 atoms): 322 s on 16 vCPUs (Intel Xeon).", "melt, quench and vibrations of the glass with PET-MAD, 6 runs (114 atoms): 2,234 to 2,953 s each on 4 vCPUs (AMD EPYC).", "r²SCAN relaxation of the glass in our DFT code, 6 runs (114 atoms): 148 to 634 s each on 16 vCPUs (AMD EPYC, Intel Xeon).", "levels of the glass in our DFT code, once with HSE06 and twice with dielectric-dependent PBE0, 6 runs (114 atoms): 408 to 4,064 s each on 16 vCPUs (AMD EPYC, Intel Xeon).", "melt and quench of the insulator on the channel with PET-MAD, 10 runs (256 atoms): 1,246 to 1,752 s each on 16 vCPUs (AMD EPYC, Intel Xeon).", "r²SCAN relaxation of the stack in our DFT code, 10 runs (256 atoms): 335 to 808 s each on 16 vCPUs (AMD EPYC, Intel Xeon)."]}